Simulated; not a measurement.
{"formula": "C6H9N2O5P", "space_group": "Cc", "property": "Bader charges", "method": {"name": "r²SCAN+rVV10, with Bader's analysis of the density", "program": "our DFT code", "known_error": "In our tests on over 100 crystals, our DFT code's and VASP's mean charges of an element differed by 0.01 e in the median, and by about 0.3 e at most, in perchlorates, where our DFT code's match a calculation with all the electrons."}, "notes": ["Sites are numbered by element in the order of the structure's list, and are given only where an element's atoms differ by 0.05 e or more.", "A Bader charge is not an oxidation state: in a salt it's usually smaller, and in an alloy it also counts how the atoms share the space.", "Our own script averages the atoms' charges, and gives any maximum of the density on a bond between two like atoms of a non-metal or metalloid to those atoms.", "The remaining notes are on the crystal's structure and ground state.", "In a crystal of molecules, the gap in r²SCAN+rVV10 was typically 35 to 45% narrower than by G₀W₀ in our tests."], "values": {"mean_charges_e": {"C": 0.43, "H": 0.4, "P": 3.88, "O": -1.46, "N": -1.36}, "charges_of_unlike_sites_e": {"C1": 0.5, "C2": 0.03, "C3": 0.49, "C4": 1.58, "C5": 0.02, "C6": -0.03, "H1": 0.15, "H2": 0.66, "H3": 0.5, "H4": 0.19, "H5": 0.56, "H6": 0.13, "H7": 0.52, "H8": 0.68, "H9": 0.17, "O1": -1.26, "O2": -1.48, "O3": -1.5, "O4": -1.54, "O5": -1.53}, "mean_basin_volumes_Å3": {"C": 9.9, "H": 3.5, "P": 2.9, "O": 17.9, "N": 16.1}}, "structure": {"cell": {"a": 4.767, "b": 23.509, "c": 8.057, "beta": 106.55}, "sites": [["C", "4a", 0, 0.0953, 0], ["C", "4a", 0.0626, 0.179, 0.7739], ["C", "4a", 0.1705, 0.125, 0.7673], ["C", "4a", 0.2969, 0.2505, 0.408], ["C", "4a", 0.384, 0.3514, 0.5107], ["C", "4a", 0.4204, 0.3088, 0.3986], ["H", "4a", 0.0851, 0.2104, 0.6806], ["H", "4a", 0.1017, 0.4809, 0.1665], ["H", "4a", 0.1714, 0.2867, 0.8851], ["H", "4a", 0.2762, 0.1114, 0.6714], ["H", "4a", 0.2308, 0.0457, 0.8645], ["H", "4a", 0.2693, 0.3436, 0.6067], ["H", "4a", 0.3893, 0.1662, 0.3952], ["H", "4a", 0.4608, 0.4151, 0.8721], ["H", "4a", 0.4835, 0.4401, 0.5826], ["P", "4a", 0.0277, 0.4472, 0.9038], ["O", "4a", 0.0523, 0.2458, 0.4315], ["O", "4a", 0.2199, 0.4668, 0.0882], ["O", "4a", 0.2378, 0.411, 0.8285], ["O", "4a", 0.2833, 0.0916, 0.4198], ["O", "4a", 0.4195, 0.0012, 0.2895], ["N", "4a", 0.1409, 0.0855, 0.8808], ["N", "4a", 0.462, 0.2069, 0.388]], "relaxed_in": "r²SCAN+rVV10", "starting_structure": "a measured one from the Crystallography Open Database"}, "ground_state": {"method": "r²SCAN+rVV10", "program": "our DFT code", "energy_above_hull_meV_per_atom": 149, "magnetic_order": "none"}, "notes_on_the_results": {"notes": ["The remaining notes are on the crystal's structure and ground state.", "Its volume ends 5% smaller than in the measured structure from which it began. The calculation leaves out thermal and zero-point expansion."]}, "run_times": {"this_property": ["Our DFT code, r²SCAN+rVV10 single point with Bader charges (46 atoms, 135 k-points): 57 s on 16 vCPUs (Intel Xeon)."]}}